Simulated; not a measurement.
{"formula": "BaTeF", "space_group": "C2/m", "property": "lattice thermal conductivity", "of": {"temperature_K": 600}, "method": {"name": "the phonons' Boltzmann equation with three-phonon, four-phonon and isotope scattering, and wave-like tunnelling between branches, on forces from r²SCAN+rVV10", "program": "The DFT code, phono3py 4.13 and FourPhonon 1.3, with our own scripts for the force constants", "known_error": "In our tests near 300 K, some in PBEsol, crystals that were too anharmonic for this method or had imaginary modes came out at 0.3 to 4 times the measured value."}, "notes": ["The crystal is taken as perfectly ordered, and any mixing of its elements on one kind of site, as in a solid solution, would usually lower the conductivity, and greatly if their masses differ widely.", "Wavevectors q are in the reciprocal axes of the conventional cell.", "The values leave out spin–orbit coupling.", "The remaining notes are on the crystal's structure and ground state.", "The gap in r²SCAN+rVV10 is typically 20 to 30% too narrow, by our tests."], "caution": "Some of these results are doubtful; see the notes after them.", "structure": {"cell": {"a": 6.552, "b": 6.622, "c": 7.82, "beta": 102.62}, "sites": [["Ba", "4i", 0.2177, 0, 0.8233], ["Te", "4i", 0.332, 0, 0.3616], ["F", "4g", 0, 0.2354, 0]], "relaxed_in": "r²SCAN+rVV10", "starting_structure": "a guess, made by putting other elements into another crystal's structure, and relaxing or resizing it with learned potentials"}, "values": {"conductivity_W_per_m_K": null}, "ground_state": {"method": "r²SCAN+rVV10", "program": "dft", "energy_above_hull_meV_per_atom": 30, "magnetic_order": "none"}, "notes_on_the_results": {"notes": ["The conductivity isn't settled, since in displacements as large as thermal motion's at 600 K the cubic forces are 32.6% of the harmonic ones, and we trust force constants of the lattice at rest only up to 30%. Its phonons' widths are on average 7.4% of their frequencies. The fitted force constants give no imaginary phonon.", "The solution itself came to 0.93 W/(m K), as a mean over directions. That and the figures below may be far off, and count as no values. In our tests, crystals that were too anharmonic mostly came out at 0.4 to 0.9 times their measured conductivities, but CuI at 4 times. The force constants were fitted to the forces in 244 randomly displaced supercells, with Born charges found by perturbation theory with r²SCAN.", "By direction, the solution came to 0.98 W/(m K) along a, 1.16 along b and 0.63 along c.", "The heat capacity is 1.49 MJ/(m³ K). In displacements as large as classical thermal motion's, the cubic forces are 33% of the harmonic ones. The strongest bonds set that figure, which says little of a loosely held atom. Over all the modes, most of which carry little heat, the phonons' widths are on average 7.4% of their frequencies. Four-phonon collisions make 18% of the scattering of those that carry the heat.", "Half of the heat is carried by phonons below 39 cm⁻¹, and nine tenths below 92, in a spectrum that reaches 302 and whose widest gap runs from 138 to 172. Half is carried by free paths of over 7.0 nm, in modes that hold 1.8% of the heat capacity. Half is carried by phonons that are faster than 1.8 km/s, and half by those that live longer than 3.6 ps. These medians follow whichever modes still carry the heat, so more scattering can raise them.", "By frequency, in steps of 20 cm⁻¹ from zero, the shares of the heat are 21, 29, 22, 14, 6, 2 and 1%, with 5% above 140. By branch, counted from the lowest at each wavevector, the first 6 carry 23, 23, 26, 6, 6 and 4%, and the other 12 together 13%.", "These are the 8 modes with the largest shares of the heat on this mesh of 2,178 wavevectors, each with its number of equivalent wavevectors, its frequency, speed and lifetime, and their joint share: branch 3 at q = (1/11, 1/11, 0), ×4, 23 cm⁻¹, 3.5 km/s, 17 ps, 1.9%; branch 3 at q = (0, 0, 1/9), ×2, 13 cm⁻¹, 2.9 km/s, 37 ps, 1.7%; branch 1 at q = (0, 1/11, 0), ×2, 9 cm⁻¹, 1.9 km/s, 77 ps, 1.4%; branch 3 at q = (1/11, 0, 0), ×2, 18 cm⁻¹, 3.7 km/s, 19 ps, 1.4%; branch 3 at q = (0, 1/11, 0), ×2, 18 cm⁻¹, 3.8 km/s, 17 ps, 1.3%; branch 1 at q = (1/11, 0, 0), ×2, 9 cm⁻¹, 1.8 km/s, 69 ps, 1.2%; branch 3 at q = (0, 1/11, 1/9), ×4, 24 cm⁻¹, 3.6 km/s, 10.0 ps, 1.2%; branch 3 at q = (1/11, 1/11, −1/9), ×4, 26 cm⁻¹, 3.4 km/s, 10 ps, 1.1%. The modes nearest Γ also stand for the longer waves that the mesh misses, so their shares, and those of the lowest frequencies, depend on the mesh. The four-phonon rates are sampled at random, so the lifetime and share of a mode that is scattered mostly that way can be far off.", "It would be 21% higher without four-phonon scattering, the same with one isotope of each element, and 1% lower by relaxation times, which treat every collision as resisting the flow. Tunnelling between modes gives 16% of it, or 0.14 W/(m K), which is left out of the shares of the heat above. Our own correction for the longest sound waves, which phono3py's mesh samples poorly, gives 7% of the conductivity. In grains of 100 nm, whose walls scatter every phonon, it is 0.81 W/(m K), or 87% as much. That includes 0.15 W/(m K) of tunnelling, which was calculated again with the walls' scattering added to the modes' widths. Of the heat in those grains, tunnelling aside, half is carried below 44 cm⁻¹ and nine tenths below 96, and the lowest three branches carry 66%. With tunnelling, the conductivity within such a grain is 0.85 W/(m K) along a, 1.03 along b and 0.55 along c. Tunnelling isn't calculated again for the mean values without four-phonon scattering and with one isotope of each element, but is held at 0.14 W/(m K).", "By the fitted force constants, the lowest optical mode at Γ is 58 cm⁻¹, moving the atoms mostly along b, with 65% of its kinetic energy on Te and 34% on Ba; and the lowest mode of the waves that double the cell, at the zone-boundary point q = (1, 0, 0), is 35 cm⁻¹, moving the atoms mostly along b, with 72% of its kinetic energy on Te and 27% on Ba. Under 40 cm⁻¹ the fit can be off by tens of cm⁻¹, and can hide a weak instability. A mode can be low because its atoms are heavy, so these shares needn't show which atom is held most loosely.", "At 600 K its phonons are strongly damped. Heat then also shifts their frequencies, which is left out, and can change the value by a third or more.", "A separate calculation of its harmonic spectrum, by frozen waves, found no imaginary mode at its own wavevectors."]}, "run_times": {"this_property": ["Drawing of randomly displaced supercells: 1 s on 4 vCPUs (AMD EPYC).", "r²SCAN+rVV10 single point, 120 runs: from 4 s (30 atoms, 2×2×2 k-mesh) to 22 s (30 atoms, 3×3×3 k-mesh) on 16 vCPUs, summing to 17 min.", "r²SCAN+rVV10 single point, 128 runs: from 11 s (18 atoms, 12 k-points) to 35 s (24 atoms, 2×2×2 k-mesh) on 4 vCPUs, summing to 39 min.", "r²SCAN DFPT permittivity and Born charges with their ground state (6 atoms, 96 k-points, further k-points of its own for the field's response): 16 s on 16 vCPUs (AMD EPYC).", "phono3py and FourPhonon, phonon Boltzmann transport with three-phonon scattering and randomly sampled four-phonon processes, after a fit of force constants to given forces (6 atoms, 2,178 three-phonon q-points): 11 min on 16 vCPUs (AMD EPYC).", "Together these used 10 vCPU-hours."]}}